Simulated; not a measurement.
{"formula": "Y3GaC", "space_group": "Pm-3m", "property": "surface energy and work function", "of": {"face": "(2 1 0)", "termination": "half a plane of YGa, with Y2C at 1.09 Å beneath it as cut"}, "method": {"name": "r²SCAN on a slab", "program": "dft", "known_error": "In our r²SCAN tests, work functions were 0.2 eV too low on average and up to 0.7 (37 faces of 16 crystals), and five elements' mean surface energies within 21% of measurement; compounds' are untested."}, "notes": ["The surface stress is rough: in our test on one face of a metal, it went from 0.8 to 1.9 N/m with the mesh and the thickness.", "The cut leaves half of one plane on each side, and a face that ends in a whole plane can have very different values.", "The cut breaks 19.0 Y–Ga (3.43 Å), 19.0 Y–Y (3.43 Å) and 5.7 Y–C (2.43 Å) bonds per nm², for the two new faces together.", "The slab is bare and stoichiometric. A learned potential (PET-OMat) chose its cut and starting positions, from which r²SCAN relaxed it, with its middle held. A reconstruction may have been missed, and no other thickness was tried.", "The remaining notes are on the crystal's structure and ground state.", "A real form can lie above another if it is made at high pressure or temperature. DFT can also misrank two forms, as r²SCAN puts rutile above anatase, and hcp Co above bcc."], "caution": "The crystal's structure or ground state is in some doubt; see the notes after the results.", "values": {"surface_energy_J_per_m2": 1.51, "work_function_eV": 2.96, "tensile_surface_stress_averaged_over_directions_N_per_m": 1.0, "outer_atoms_move_out_from_slab_middle_A": {"Y": -0.41, "Ga": -0.67}}, "structure": {"cell": {"a": 4.855}, "sites": [["Y", "3c", 0, 0.5, 0.5], ["Ga", "1a", 0, 0, 0], ["C", "1b", 0.5, 0.5, 0.5]], "relaxed_in": "r²SCAN", "starting_structure": "a calculated one from the Materials Project", "slab": {"atoms": 60, "thickness_A": 13.0, "surface_cell": {"a": 9.71, "b": 10.86, "gamma": 90.0}}}, "ground_state": {"method": "r²SCAN", "program": "dft", "energy_above_hull_meV_per_atom": 8, "magnetic_order": "none"}, "notes_on_the_results": {"notes": ["Another cut of this face gives 1.44 J/m², as the mean of its two sides.", "The remaining notes are on the crystal's structure and ground state.", "The crystal lies 8 meV per atom above another structure of this formula, one built by analogy with a form of Y₃CdC, in space group Imma.", "The ground state's bands, in r²SCAN, touch or overlap only slightly, and that functional can close a real gap."]}, "run_times": {"this_property": ["The learned potential PET-OMat, first guess at the structure, which DFT may not use (5 atoms): 8 s on 4 vCPUs (AMD EPYC).", "The learned potential PET-OMat, screening and relaxations of candidate slabs, 3 runs (at most 112 atoms): from 42 s (1 face) to 3.1 min (7 faces) on 16 vCPUs (AMD EPYC), summing to 4.7 min.", "r²SCAN relaxation in a fixed cell, 4 runs (cell with vacuum): from 75 s (15 atoms, 64 k-points, 5 steps) to 38 min (60 atoms, 16 k-points, 7 steps) on 16 vCPUs, summing to 53 min.", "r²SCAN single point, 4 runs: from 37 s (5 atoms, 2,016 k-points) to 1.7 min (15 atoms, 144 k-points, cell with vacuum) on 4 vCPUs (Intel Xeon), summing to 4.3 min.", "r²SCAN single point, 4 runs: from 27 s (10 atoms, 900 k-points) to 5.3 min (60 atoms, 30 k-points, cell with vacuum) on 16 vCPUs, summing to 9.3 min.", "Together these used 18 vCPU-hours.", "These runs were for 4 cuts of its faces together."]}}